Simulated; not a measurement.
{"formula": "DyCrO4", "space_group": "I4_1/amd", "property": "surface energy and work function", "of": {"face": "(1 0 0)", "termination": "O, with DyCrO2 at 1.30 Å beneath it as cut"}, "method": {"name": "r²SCAN on a slab", "program": "our DFT code", "known_error": "In our r²SCAN tests on four faces of Fe and Ni, work functions were 0.25 to 1.0 eV too low, and Fe's mean surface energy matched measurement; other magnets' are untested."}, "notes": ["The slab was started in the crystal's magnetic order, and no other was tried at the face.", "The surface stress is rough: in our test on one face of a metal, it went from 0.8 to 1.9 N/m with the mesh and the thickness.", "The moments are sizes, for each element's outermost atoms, however deep those lie. Each is within a sphere whose radius is about 0.4 of its atom's shortest bond, so a change in that bond at the face changes the value by that alone.", "The cut breaks 9.0 Dy–O (2.30 Å) bonds per nm², for the two new faces together.", "The slab's atoms weren't shaken in DFT, so any distortion that orders the orbitals at the face may have been missed. In our tests with a U on six faces whose ions have a choice of orbitals, shaking lowered two surface energies, by 12 and 23%.", "The slab is bare and stoichiometric. A learned potential (PET-OMat) chose its cut and starting positions, from which r²SCAN relaxed it. A reconstruction may have been missed, and no other thickness was tried.", "The remaining notes are on the crystal's structure and ground state.", "Dy is calculated as trivalent, with its 4f electrons held in the core, so their moment and levels are left out. Its PAW file is pslibrary's, regenerated with an added f projector that was set by agreement with VASP.", "Without a U, r²SCAN can turn an insulating oxide or halide with moments into a metal.", "r²SCAN can give a metal moments that are too large, or that the real one lacks, and can choose the wrong order."], "caution": "Some of these results are doubtful; see the notes after them.", "structure": {"origin_choice": 2, "cell": {"a": 7.102, "c": 6.227}, "sites": [["Dy", "4a", 0, 0.75, 0.125], ["Cr", "4b", 0, 0.25, 0.375], ["O", "16h", 0, 0.0674, 0.2003]], "relaxed_in": "r²SCAN", "starting_structure": "a measured one from the Crystallography Open Database", "slab": {"atoms": 72, "thickness_A": 10.7, "surface_cell": {"a": 6.23, "b": 14.2, "gamma": 90.0}}}, "values": {"surface_energy_J_per_m2": 0.61, "work_function_eV": 5.18, "tensile_surface_stress_averaged_over_directions_N_per_m": 1.4, "outer_atoms_move_out_from_slab_middle_A": {"O": -0.02}, "moment_within_spheres_of_topmost_atoms_μB": {"Cr": 0.64}, "their_moment_within_spheres_in_the_crystal_μB": {"Cr": 0.77}}, "ground_state": {"method": "r²SCAN", "program": "our DFT code", "energy_above_hull_meV_per_atom": 0, "magnetic_order_without_4f_moments": "ferromagnetic", "kind_of_order_is_decided_in_this_method": false}, "notes_on_the_results": {"notes": ["In r²SCAN+U (U = 1 eV on Cr) the crystal has a gap of 0.39 eV. Here it's relaxed and cut without the U, which our slabs keep only for closed shells, or for magnets with a clear gap. The slab's d or f electrons may still have settled in other orbitals than the crystal's, which isn't checked directly.", "The remaining notes are on the crystal's structure and ground state.", "The crystal's relaxation began in space group Imma with 12 atoms in the primitive cell, and ended within 0.03 Å of the higher symmetry of space group I4_1/amd.", "Learned potentials relaxed some other structures of this formula and put them higher, and DFT didn't calculate them, so one may still be lower.", "The magnetic order is undecided, since the lowest states are too close to rank with confidence.", "A distortion to a lower symmetry strains the crystal by up to 0.9% and shifts atoms by up to 0.07 Å, which is averaged out in the structure that is given."]}, "run_times": {"this_property": ["The learned potential PET-OMat, first guess at the structure, which DFT may not use (24 atoms): 10 s on 4 vCPUs (AMD EPYC).", "The learned potential PET-OMat, screening and relaxations of candidate slabs, 4 runs: from 2.5 min (at most 96 atoms, 1 face) to 9.7 min (at most 171 atoms, 4 faces) on 16 vCPUs (AMD EPYC), summing to 24 min.", "Our DFT code, r²SCAN relaxation in a fixed cell, 4 runs (spin-polarised, cell with vacuum): from 3.4 min (48 atoms, 49 k-points, 9 steps) to 11 min (72 atoms, 28 k-points, 8 steps) on 16 vCPUs (AMD EPYC), summing to 24 min.", "Our DFT code, r²SCAN single point, 7 runs (spin-polarised): from 56 s (24 atoms, 700 k-points) to 8.1 min (72 atoms, 50 k-points, cell with vacuum) on 16 vCPUs (AMD EPYC), summing to 24 min.", "Together these used 19 vCPU-hours.", "These runs were for 4 cuts of its faces together."]}}